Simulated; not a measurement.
{"series": "Loss of X from Si(acac)X3 as a radical, in the gas", "what_changes": "the ligand X", "about": "These values are gathered from the members' own records, and the series may have further members that aren't given here. A pair of members is compared in the methods that have both. The methods disagree on it if two put it in opposite orders, each by more than any stated margin, and it's otherwise too close to tell if one is within that margin. Signs are counted likewise. A percentage is null where the mean size is within the margin. Agreement between methods doesn't show that they're right.", "quantities": [{"quantity": "the reaction's enthalpy at 298 K, in kJ/mol", "methods_and_checks": ["Single points, in Gaussian bases, on PBE0-D3(BJ) structures, with shared vibrational and spin–orbit terms. CCSD(T) is in a triple-zeta basis, with MP2's correction to quadruple zeta. A member may never have been made. The check that follows covers only the members that are marked as within it. On 36 measured main-group bond enthalpies (nearly all to H, halogens or alkyls, and none of them to Ga or In), ωB97M-V is off by a mean of 10 kJ/mol (3.1%), and passes the marks that were set beforehand."], "members": [{"member": "SiMe3(acac) (X = Me)", "note": "It's within the check.", "ωB97M-V": 184.3, "PBE0-D3(BJ)": 171.2, "r²SCAN-D4": 152.0, "ωB97M(2)": 189.3, "CCSD(T)": 177.3}, {"member": "SiF3(acac) (X = F)", "note": "It's within the check.", "ωB97M-V": 492.5, "PBE0-D3(BJ)": 472.2, "r²SCAN-D4": 484.4, "ωB97M(2)": 491.9, "CCSD(T)": 484.6}, {"member": "SiCl3(acac) (X = Cl)", "note": "It's within the check.", "ωB97M-V": 286.5, "PBE0-D3(BJ)": 276.6, "r²SCAN-D4": 275.7, "ωB97M(2)": 284.7, "CCSD(T)": 267.5}, {"member": "Si(NMe2)3(acac) (X = NMe2, dimethylamido)", "ωB97M-V": 205.4, "PBE0-D3(BJ)": 184.9, "r²SCAN-D4": 168.5, "ωB97M(2)": 212.3, "CCSD(T)": 204.5}, {"member": "Si(OMe)3(acac) (X = OMe, methoxo)", "ωB97M-V": 294.9, "PBE0-D3(BJ)": 269.6, "r²SCAN-D4": 270.2, "ωB97M(2)": 302.5, "CCSD(T)": 295.3}], "agreement": {"margin": 4.0, "all methods": {"on_each_member's_sign": {"agree": 5, "disagree": 0}, "on_each_pair's_order": {"agree": 9, "disagree": 1}}, "PBE0-D3(BJ) against ωB97M-V": {"on_each_member's_sign": {"agree": 5, "disagree": 0}, "on_each_pair's_order": {"agree": 9, "disagree": 1}, "mean_difference": -17.8, "mean_absolute_difference_as_percent_of_the_mean_size": 6.1, "mean_absolute_difference_in_changes_between_members_as_percent_of_their_mean_size": 5.4}, "r²SCAN-D4 against ωB97M-V": {"on_each_member's_sign": {"agree": 5, "disagree": 0}, "on_each_pair's_order": {"agree": 9, "disagree": 1}, "mean_difference": -22.6, "mean_absolute_difference_as_percent_of_the_mean_size": 7.7, "mean_absolute_difference_in_changes_between_members_as_percent_of_their_mean_size": 11.2}, "ωB97M(2) against ωB97M-V": {"on_each_member's_sign": {"agree": 5, "disagree": 0}, "on_each_pair's_order": {"agree": 10, "disagree": 0}, "mean_difference": 3.42, "mean_absolute_difference_as_percent_of_the_mean_size": 1.5, "mean_absolute_difference_in_changes_between_members_as_percent_of_their_mean_size": 3.7}, "CCSD(T) against ωB97M-V": {"on_each_member's_sign": {"agree": 5, "disagree": 0}, "on_each_pair's_order": {"agree": 10, "disagree": 0}, "mean_difference": -6.88, "mean_absolute_difference_as_percent_of_the_mean_size": 2.4, "mean_absolute_difference_in_changes_between_members_as_percent_of_their_mean_size": 6.5}}}, {"quantity": "the length of the bond that breaks, in Å", "methods_and_checks": ["Relaxed in PBE0-D3(BJ), in the DFT code. On 33 measured gas-phase bond lengths, PBE0-D3(BJ) is off by a mean of 0.009 Å (0.5%), and passes the marks that were set beforehand."], "members": [{"member": "SiMe3(acac) (X = Me)", "PBE0-D3(BJ)": 1.864}, {"member": "SiF3(acac) (X = F)", "PBE0-D3(BJ)": 1.612}, {"member": "SiCl3(acac) (X = Cl)", "PBE0-D3(BJ)": 2.116}, {"member": "Si(NMe2)3(acac) (X = NMe2, dimethylamido)", "PBE0-D3(BJ)": 1.704}, {"member": "Si(OMe)3(acac) (X = OMe, methoxo)", "PBE0-D3(BJ)": 1.668}]}]}